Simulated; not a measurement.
{"formula": "C14H13N5O5", "space_group": "P-1", "property": "point defect", "of": {"defect": "O vacancy", "site": ["O", "2i", 0.381, 0.7292, 0.931]}, "method": {"name": "HSE06 supercell at one k-point, with the atoms held where r²SCAN+rVV10 left them after a search in PBEsol, and corrected for its size", "program": "VASP 6.6.1, with our DFT code for the band gap and the permittivities, and pydefect 0.10.1 for the correction", "known_error": "Seven anion vacancies' levels were 0.5 eV from measured ones on average."}, "notes": ["Charges from +2 to −2 were calculated, in a supercell of 148 atoms whose images lie 9.3 Å apart. There, at one mean-value k-point, away from Γ, VASP relaxed twelve defect structures with PBEsol, and then, with r²SCAN+rVV10, the best at each charge that the defect held. A relaxation stops, often at its first step in the second functional, once it is predicted to gain under 4 meV more in the first or 8 meV in the second, and that gain is counted. One that runs out of steps may have up to 50 meV left. The size correction (after Kumagai and Oba) uses a static permittivity of 2.7 to 6.2 by axis. Of three sites it is on the one that is lowest at a charge of 0, by 3.01 and 3.18 eV in PBEsol. Its other charges were started only there, and on another site its levels may differ. Of the five sites that O has, only three were calculated."], "caution": "Some of these results are doubtful; see the notes after them.", "structure": {"cell": {"a": 5.814, "b": 7.672, "c": 16.149, "alpha": 82.38, "beta": 81.01, "gamma": 86.44}, "sites": [["C", "2i", 0.0386, 0.4538, 0.1149], ["C", "2i", 0.0309, 0.4839, 0.807], ["C", "2i", 0.0707, 0.2212, 0.5222], ["C", "2i", 0.1015, 0.9716, 0.1008], ["C", "2i", 0.1086, 0.0574, 0.2458], ["C", "2i", 0.1638, 0.5025, 0.2333], ["C", "2i", 0.2074, 0.5481, 0.312], ["C", "2i", 0.2184, 0.9768, 0.1768], ["C", "2i", 0.2306, 0.6957, 0.5524], ["C", "2i", 0.2702, 0.4042, 0.1132], ["C", "2i", 0.2946, 0.6253, 0.4679], ["C", "2i", 0.4195, 0.9938, 0.319], ["C", "2i", 0.4413, 0.9012, 0.1822], ["C", "2i", 0.458, 0.0918, 0.7459], ["H", "2i", 0.0645, 0.8803, 0.7543], ["H", "2i", 0.0425, 0.9307, 0.9016], ["H", "2i", 0.0679, 0.5584, 0.9327], ["H", "2i", 0.071, 0.1539, 0.3956], ["H", "2i", 0.0316, 0.8422, 0.1014], ["H", "2i", 0.225, -0.0063, 0.0426], ["H", "2i", 0.2029, 0.4383, 0.7813], ["H", "2i", 0.2862, 0.1503, 0.7392], ["H", "2i", 0.3245, 0.4825, 0.4751], ["H", "2i", 0.3726, 0.5014, 0.3328], ["H", "2i", 0.4523, 0.6858, 0.4325], ["H", "2i", 0.4933, 0.0059, 0.3755], ["H", "2i", 0.4667, 0.1624, 0.8703], ["O", "2i", 0.255, 0.1566, 0.5399], ["O", "2i", 0.3491, 0.4315, 0.1845], ["O", "2i", 0.3592, 0.322, 0.9832], ["O", "2i", 0.3431, 0.6752, 0.6106], ["O", "2i", 0.381, 0.7292, 0.931], ["N", "2i", 0.0202, 0.7852, 0.5514], ["N", "2i", 0.0481, 0.6409, 0.3539], ["N", "2i", 0.0901, 0.6784, 0.4281], ["N", "2i", 0.2063, 0.0664, 0.3147], ["N", "2i", 0.4264, 0.3278, 0.0521]], "relaxed_in": "r²SCAN+rVV10", "starting_structure": "a measured one from the Crystallography Open Database"}, "values": {"host_band_gap_eV": 2.57, "stable_charges": [1, 0], "transition_levels": [{"charges": "+1/0", "above_valence_band_eV": 0.02, "below_conduction_band_eV": 2.55}]}, "ground_state": {"method": "r²SCAN+rVV10", "program": "our DFT code", "energy_above_hull_meV_per_atom": 346, "magnetic_order": "none"}, "notes_on_the_results": {"notes": ["VASP then ran HSE06 on three of the defect's structures and on the perfect cell, with the atoms held. Those are the states that were stable in r²SCAN or might become so, and the hybrid hasn't tested any other charge. The valence-band top is the perfect cell's highest level, moved by r²SCAN's step from its k-point to the true top, and the gap of 2.6 eV is HSE06's by our DFT code.", "As the Fermi level rises through the gap, the defect's charge goes from +1 to 0. (+1/0) lies 0.02 eV above the valence-band top and 2.55 eV below the conduction-band bottom. No negative state was found to be stable in the gap (though the crossing (0/−1) lies only 0.15 eV inside the conduction band).", "Counting from the valence-band top, the study from r²SCAN+rVV10's energies, in the same gap, has (+1/0) at 0.21 eV.", "At a charge of 0, its nearest N (at first 1.23 Å away) moves about 0.15 Å inwards. At a charge of +1, with one unpaired electron and 81% of the atoms' spin on one O and one N, its nearest N (at first 1.23 Å away) moves by under 0.05 Å on average.", "At a charge of +1, HSE06 leaves a force of 1.8 eV/Å, net of any in the perfect cell, on an atom, so that state might gain up to some tenths of an eV by relaxing.", "The level (+1/0) lies so near the valence-band top that the charge +1 may not be stable. In the study in r²SCAN, the last hole at a charge of +1 is bound hardly more deeply, if at all, than one that traps itself in the perfect crystal, which gains 0.55 eV with its self-interaction avoided. So it may belong or pass to the host, and that charge may not be stable. HSE06 often makes so wide a gap too narrow, by a few tenths of an eV or, in the widest, by over 2 eV, so levels may lie further from one edge or both than is given, and one just inside the true gap may be missed.", "The remaining notes are on the crystal's structure and ground state.", "Its volume ends 5% smaller than in the measured structure from which it began. The calculation leaves out thermal and zero-point expansion.", "In our tests on crystals of molecules, so narrow a gap in r²SCAN+rVV10 was typically 25 to 40% narrower than HSE06's, which may itself be too narrow."]}, "run_times": {"this_property": ["Our DFT code, r²SCAN single point, 2 runs (74 atoms): 9 s (18 k-points) and 33 s (60 k-points) on 16 vCPUs (AMD EPYC).", "Our DFT code, r²SCAN single point with band energies, 3 runs (74 atoms): from 17 s (32 k-points, bands at 4 k-points) to 26 s (18 k-points, bands at 72 k-points) on 16 vCPUs (AMD EPYC), summing to 65 s.", "Our DFT code, HSE06 single point with band energies (74 atoms, 18 k-points, bands at 3 k-points): 6.3 min on 32 vCPUs (AMD EPYC).", "Our DFT code, r²SCAN DFPT Γ-point phonons, permittivity and Born charges with their ground state (74 atoms, 24 k-points, further k-points of its own for the field's response): 3.7 min on 16 vCPUs (AMD EPYC).", "pydefect, finite-size charge corrections, 16 runs: 2 to 4 s each on 4 vCPUs, summing to 47 s.", "Its runs, timed or not, include those on the perfect crystal, and the semilocal search for the defect's structures."]}}